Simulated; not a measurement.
{"formula": "Cu2SnCl6", "space_group": "R3", "property": "refractive index and optical absorption", "method": {"name": "r²SCAN+rVV10 by independent particles, moved to HSE06's gap, without excitons, local fields, phonons or spin–orbit coupling", "program": "dft", "known_error": "In our tests on 54 crystals with direct gaps over 1.2 eV, it missed the refractive index measured below the gap by 3% on average, while Abbe numbers were about a quarter too high, and absorption near the edge was often only half the measured."}, "notes": ["The onsets share the error of HSE06's gap. In our tests on 80 compounds of Cu or Ag, HSE06 missed the measured gap by 0.35 eV on average, and was usually too narrow.", "The remaining notes are on the crystal's structure and ground state.", "r²SCAN+rVV10 puts Cu's and Ag's filled d levels too high, so such a compound's gap is typically 1 to 2 eV too narrow, and can close."], "caution": "Some of these results are doubtful; see the notes after them.", "values": {"refractive_index_at_long_wavelengths": 2.08, "electronic_permittivity": 4.33, "refractive_index_at_589_nm": 2.32, "refractive_index_at_589_nm_by_polarisation": {"across c": 2.44, "along c": 2.06}, "birefringence_at_long_wavelengths": 0.185, "birefringence_at_589_nm": 0.38, "abbe_number": null, "onset_of_direct_absorption_at_1_per_μm_eV": 2.28, "onset_above_band_gap_eV": 0.11, "onset_of_direct_absorption_at_10_per_μm_eV": 2.61, "direct_absorption_at_589_nm_per_μm": 0, "efficiency_of_an_ideal_solar_cell_0.5_μm_thick_by_direct_absorption_percent": 16.2}, "structure": {"cell": {"a": 6.345, "c": 17.567}, "sites": [["Cu", "3a", 0, 0, 0], ["Cu", "3a", 0, 0, 0.1516], ["Sn", "3a", 0, 0, 0.4085], ["Cl", "9b", 0.0088, 0.6883, 0.3255], ["Cl", "9b", 0.0131, 0.3259, 0.4897]], "relaxed_in": "r²SCAN+rVV10", "starting_structure": "a guess, made by putting other elements into another crystal's structure, and relaxing or resizing it with learned potentials"}, "ground_state": {"method": "r²SCAN+rVV10", "program": "dft", "energy_above_hull_meV_per_atom": 0, "magnetic_order": "none"}, "notes_on_the_results": {"notes": ["Every transition is moved up by 1.17 eV, which makes the least direct gap 2.18 eV, as in HSE06. That is also its band gap, to within 0.02 eV.", "The transition across r²SCAN+rVV10's least direct gap, at Γ, is weak: its Kane energy 2|p|²/m is 0.01 eV, as a mean over polarisations (0.02 across c and 0.00 along c). That is summed over the 2 transitions within about 0.03 eV of the lowest. The first transition at that point whose mean Kane energy is 1 eV or more lies 2.09 eV higher.", "Some polarisation reaches 1 per μm at 2.27 eV, and at 2.63 eV all of them do, a spread of 0.35 eV. By axis, it is first reached at 2.27 eV across c and 2.63 eV along c.", "Up to 9 eV, the mean ε₂, smoothed by 0.1 eV, has 5 peaks, of which the lowest in energy and the most prominent are 4.2 at 3.0 eV, 4.2 at 5.7 eV, 3.2 at 6.9 eV and 4.0 at 8.1 eV.", "The mean index rises by 0.2708 from 656 to 486 nm, for an Abbe number of 4.9, which doesn't count, since the crystal absorbs at or near those wavelengths.", "Sunlight (AM1.5G) offers 11.1 mA/cm² above the band gap of 2.17 eV, of which a film 500 nm thick on a mirror, with no reflection at its front, absorbs 9.4. With only the radiative loss of a perfect absorber with that gap, a film's efficiency would be 16.2%. That is as uncertain as the absorption near the edge.", "The shift exceeds the gap that it corrects, so the strength of the absorption near the edge is uncertain. Local fields would lower the index and the absorption most for light polarised perpendicular to its layers. In our tests on four layered semiconductors, that index less the one within the layers was 0.2 to 0.6 too high, so a large birefringence may be half the real one, and a small one many times too small or of the wrong sign.", "Spin–orbit coupling, which is left out, narrows the least direct gap by 0.06 eV, and may move the onsets by as much.", "The remaining notes are on the crystal's structure and ground state.", "Learned potentials relaxed some other structures of this formula and put them higher, and DFT didn't calculate them, so one may still be lower."]}, "run_times": {"this_property": ["HSE06 single point with band energies (9 atoms, 98 k-points, bands at 3 k-points): 45 s on 16 vCPUs (Intel Xeon).", "r²SCAN+rVV10 single point with independent-particle optics (9 atoms, 98 k-points, 86 bands, k·p interpolation between the k-points): 36 s on 4 vCPUs (Intel Xeon).", "r²SCAN+rVV10 single point with independent-particle optics (9 atoms, 98 k-points, 1 k-point for the optics, 14 empty bands): 50 s on 4 vCPUs (Intel Xeon).", "Together these used 18 vCPU-minutes."]}}